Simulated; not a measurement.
{"formula": "Eu2SiO4(CO3)", "space_group": "P-1", "property": "orbital make-up of the electronic states", "method": {"name": "r²SCAN, with Löwdin's projections of the states", "program": "our DFT code", "known_error": "In our tests on 61 crystals, our DFT code and VASP agreed within 0.05 eV on a centre and 1 point on a share nine times in ten, but another choice of orbitals often changes a share by 10 to 60% of itself, and typically moves a centre by 0.1 eV, or by 0.3 for an early metal's d and 0.7 for a metal's p."}, "notes": ["Our DFT code projects the states on free atoms' orbitals, made orthogonal by Löwdin's method, and our own script averages over energy, so counts and shares are approximate.", "A shell's centre is the mean energy of the middle 80% of its filled states, over all its element's atoms, and its marks are the means around their 10% and 90% points. Its count includes its share of the bonds, so a formally empty shell has one too.", "What a shell has below the lowest energy that is counted, as in the 2s bands of N, O and F, is left out, so its count can be short.", "Energies are from the valence-band top, and states are counted down to −12 eV. A shell may have gaps between its marks, so its centre is a mean and needn't be a level. Weight in a distant band can pull a mark far out, and the centre too.", "The shares of the highest filled and the lowest empty state are means over any states that are degenerate with them. Those within 0.3 eV can differ, since a flatter band nearby can outweigh that state.", "The rest of the states lies in shells that aren't named, such as most elements' outer s, or in no orbital, as between the atoms. Most metals' empty p shells aren't projected on, so their neighbours' counts and shares take in part of that weight.", "The d shell of Eu is wide enough to take in part of the neighbours' states, so its weight in the filled states can be too high.", "These states are calculated without spin–orbit coupling, which would split Eu 4f.", "The remaining notes are on the crystal's structure and ground state.", "r²SCAN puts Eu's filled 4f levels too high, which narrows the gap of a compound of divalent Eu or closes it, and its volume can be 5% too small. It also binds trivalent Eu too weakly, by about 0.6 eV for each Eu atom beyond its usual error, in our test against measurement.", "Beside the open 4f shell of trivalent Ce, Eu or Yb, the gap in r²SCAN usually opens at the 4f levels, and was 4 to 8 times too narrow in our tests on five oxides.", "r²SCAN can choose the wrong magnetic order, or give one to a crystal that really has none."], "caution": "The crystal's structure or ground state is in some doubt; see the notes after the results.", "structure": {"cell": {"a": 6.561, "b": 6.647, "c": 6.797, "alpha": 94.69, "beta": 116.81, "gamma": 91.89}, "sites": [["Eu", "2i", 0.2264, 0.3503, 0.301], ["Eu", "2i", 0.2478, 0.0905, 0.7953], ["Si", "2i", 0.2436, 0.8487, 0.2651], ["C", "2i", 0.3124, 0.593, 0.7666], ["O", "2i", 0.0044, 0.2604, 0.9193], ["O", "2i", 0.1676, 0.7226, 0.7523], ["O", "2i", 0.1669, 0.0214, 0.4036], ["O", "2i", 0.235, 0.414, 0.6633], ["O", "2i", 0.3875, 0.6798, 0.4185], ["O", "2i", 0.3812, 0.9674, 0.1558], ["O", "2i", 0.4731, 0.3594, 0.1222]], "relaxed_in": "r²SCAN", "starting_structure": "a guess, made by putting other elements into another crystal's structure, and relaxing or resizing it with learned potentials"}, "values": {"filled_shells": {"Eu 5d": {"electrons_per_atom": 1.1, "centre_eV": -3.43, "lower_mark_eV": -6.8, "upper_mark_eV": -1.3}, "Eu 4f": {"electrons_per_atom": 6.2, "centre_eV": -1.07, "lower_mark_eV": -1.9, "upper_mark_eV": -0.5}, "Si 3p": {"electrons_per_atom": 0.9, "centre_eV": -4.08, "lower_mark_eV": -4.6, "upper_mark_eV": -2.6}, "C 2p": {"electrons_per_atom": 1.4, "centre_eV": -6.23, "lower_mark_eV": -6.8, "upper_mark_eV": -5.1}, "O 2p": {"electrons_per_atom": 4.9, "centre_eV": -2.77, "lower_mark_eV": -6.4, "upper_mark_eV": -0.8}}, "shares_within_0.3_eV_of_the_valence_band_top_percent": {"O 2p": 66, "Eu 4f": 30, "Eu 5d": 1, "the rest": 2}, "shares_within_0.3_eV_of_the_conduction_band_bottom_percent": {"Eu 4f": 85, "O 2p": 13, "Eu 5d": 1, "the rest": 1}, "shares_of_the_highest_filled_state_percent": {"O 2p": 60, "Eu 4f": 38, "Eu 5d": 1, "the rest": 1}, "shares_of_the_lowest_empty_state_percent": {"Eu 4f": 94, "O 2p": 4, "Eu 5d": 1, "the rest": 1}, "other_spins_edge_below_the_valence_band_top_eV": 0.2, "other_spins_edge_above_the_conduction_band_bottom_eV": 3.92, "top_and_bottom_have_opposite_spins": false}, "ground_state": {"method": "r²SCAN", "program": "our DFT code", "energy_above_hull_meV_per_atom": 0, "magnetic_order": "ferromagnetic"}, "notes_on_the_results": {"notes": ["The remaining notes are on the crystal's structure and ground state.", "Its Eu has a moment of about 6 μB, which marks it as trivalent, or nearly so. The real trivalent ion has no moment in its ground state, since its orbital moment, which is left out here, cancels its spin. r²SCAN also puts its one empty majority-spin 4f level at or just above the Fermi level, which closes any real gap or makes it far too narrow."]}, "run_times": {"this_property": ["Our DFT code, r²SCAN single point with density of states (22 atoms, 5×5×5 k-mesh, 810-point k-mesh for the density of states, spin-polarised): 8.7 min on 16 vCPUs (Intel Xeon)."]}}